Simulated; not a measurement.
{"formula": "NiB4O7", "space_group": "Cmcm", "property": "altermagnetism and spin splitting", "method": {"name": "r²SCAN+U (U = 2.4 eV on Ni)", "program": "dft", "known_error": "Its classing of a given order agreed with a second analysis for all 137 antiferromagnets in our tests, so it is as sure as the calculated order and structure."}, "notes": ["These values belong to the calculated collinear order, which may well not be the real one, and another order would have others.", "In the calculated order, spins are opposed in half of the Ni–Ni pairs at 4.03 Å and in half at 4.17 Å. The real crystal's pattern can be another.", "The remaining notes are on the crystal's structure and ground state.", "In our tests on oxides of divalent Mn or Ni, the gap in r²SCAN with a U was mostly too narrow, by up to 1.8 eV.", "r²SCAN+U can choose the wrong magnetic order, or give one to a crystal that really has none."], "caution": "The crystal's structure or ground state is in some doubt; see the notes after the results.", "structure": {"cell": {"a": 10.855, "b": 6.361, "c": 5.181}, "sites": [["Ni", "4c", 0, 0.243, 0.25], ["B", "8e", 0.2017, 0, 0], ["B", "8g", 0.1159, 0.6846, 0.25], ["O", "4c", 0, 0.5675, 0.25], ["O", "8g", 0.2221, 0.5227, 0.25], ["O", "16h", 0.1266, 0.1859, 0.5229]], "relaxed_in": "r²SCAN+U (U = 2.4 eV on Ni)", "starting_structure": "a calculated one from the Materials Project"}, "values": {"is_altermagnet": false, "largest_spin_moment_within_a_sphere_μB": 1.71}, "ground_state": {"method": "r²SCAN+U", "program": "dft", "energy_above_hull_meV_per_atom": 5, "magnetic_order": "antiferromagnetic"}, "notes_on_the_results": {"notes": ["It isn't an altermagnet, since a translation takes one spin's atoms to the other's, which makes the two spins' bands the same at every k-point. None of the orders that were searched is one.", "The remaining notes are on the crystal's structure and ground state.", "The crystal lies 5 meV per atom above another structure of this formula, one from OQMD in space group P6_522."]}}